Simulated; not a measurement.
{"case": "Al in place of Si at the interface of SiO₂ on 4H-SiC(0001)", "method": "The results below are calculated by density functional theory, and not measured. Each follows the name of its functional. The learned potential PET-MAD relaxed 134 starting structures. From its lowest and displacements of the best, r²SCAN in our DFT code (PAW, 500 eV, Gaussian smearing of 0.1 eV) relaxed 31 to 0.02 eV/Å on a shifted 3×3 k-mesh, and gave the listed sites' values on 6×6. The slab has a dipole correction. Its two ends are held, at the distance that PET-MAD's relaxation or else the clean cell gave, unless r²SCAN's stress across it was over 0.3 GPa and so reset that. HSE06, also in our DFT code, ran on the whole cell at r²SCAN's structures. Its value is its difference from r²SCAN on 3×3, added to r²SCAN's. Taking that on 2×2 instead moves the energies and shifts that are given by up to 0.02 eV. For the lower density, only each region's lowest site, and any undistorted rival of a distorted one, were relaxed again by r²SCAN in a wider cell, with spin where they had it and values on 3×3. The meshes leave a change of under about 0.03 eV between the densities unresolved. A site has spin only where a moment is given. Nothing has spin–orbit coupling.", "check_against_measurements": "This method failed its check against measurements: at Si/SiO₂, r²SCAN missed six segregation energies from silicon's interior by 0.46 eV (root mean square), binding all five donors and acceptors 0.4 to 0.5 eV too weakly, and HSE06 did no better. Four energies that involve the oxide's interior put the dopant 2.5 to 4.6 eV too high there, and five potential steps missed measured changes in the band offset, mostly at unknown densities of dopant, by 1.06 eV, against 0.64 eV for guessing no change. No measurement tested the offsets themselves, which site is lowest, or any interface but SiO₂ on Si and on SiC.", "numerical_checks": "In 13 cases at insulators, r²SCAN single points in VASP came within 0.06 eV of our DFT code's for one segregation energy each and any shift, and a finer k-mesh moved those by up to 0.03 eV. A longer search found one lower site for that energy, of N by 0.18 eV, and a form of Se in Si that only a dense sheet can take.", "limits": "This is one ordered interface at 0 K, with one dopant atom in each cell. It has no steps, dislocations, vacancies, clusters or second phases, which can dominate a real sample, and nothing tests whether so much of the dopant would dissolve.", "interface": "Calculated figures here are r²SCAN's, unless another method is named. The slab has 24 Å of 4H-SiC(0001), at r²SCAN's lattice constant (a = 3.077 Å), under 14 Å of SiO₂. This is its Si face, with no excess carbon. Its top bilayer is turned against the next, so the outer C plane is on a hexagonal site. The oxide strains that face, and stretches some Si–C bonds to 1.95 Å, against 1.89 in the crystal. The crystal is polar, and the clean slab has no carriers to screen that, so an electron's energy in it rises by 0.20 eV/nm towards the oxide. A dopant's carriers can screen this field, which then adds to its shift. The oxide is one small network of SiO₄ tetrahedra, of about 2.3 g/cm³ on average, which stands in for the glass but repeats with the cell. The middle of its widest cage is about 3.1 Å from the nearest atom. No bond dangles, and hydrogen closes both outer faces. The cell has seven Si atoms that bond both to O and to the semiconductor, with which they are counted. They lie in one plane, and each has one O neighbour. It is from 192 networks that were annealed by switching bonds under a model of springs. Of the denser ones, the learned potential PET-MAD picked and annealed four of low energy, and r²SCAN's energies chose among those. A real interface has many local structures, and this is only one. It was relaxed in r²SCAN with its top free, and its outer atoms at both ends are held from then on. Two dozen coolings of 3 ps with PET-MAD, which began at 700 to 1900 K, reached no lower structure (by more than 0.015 eV, once r²SCAN had relaxed the nearest).", "definitions": "The segregation energy is that of the cell with Al on the lowest site found at the interface, less that with it on the lowest found in one side's interior, both in place of Si. It is negative where the dopant prefers the interface, which reaches from about 3.6 Å under the boundary to 3.6 Å over it. The boundary is the height at which 4H-SiC, below, meets SiO₂. The energies in sites count from that lowest site at the interface. Every cell is neutral and has one dopant, so in an interior too the dopants form a sheet. Its carriers can pass to the other side, 1 to 2 nm away, so that reference isn't a bulk crystal's at a set Fermi level. The shift, or potential step, is the rise that the dopant gives to the bands of SiO₂ against those of 4H-SiC, from the electrostatic potential at each side's deep atoms. It wasn't tried in place of C or O or as an interstitial, where it may lie lower.", "warnings": ["Some of these results are doubtful; see the notes after them."], "dopant_density_in_1e14_per_cm2": 1.74, "segregation_energy_eV": {"from the interior of 4H-SiC": {"r2SCAN": -0.51, "HSE06": -0.49}, "from the interior of SiO₂": {"r2SCAN": null, "HSE06": null}}, "potential_step_eV": {"r2SCAN": 0.33, "HSE06": 0.33}, "lowest_site_at_the_interface": {"relaxed_in": "r2SCAN", "place": "the first atomic layer of 4H-SiC", "sort": "in place of Si", "height_over_the_boundary_A": -0.6, "neighbours": "1 O at 1.76 Å and 3 C at 2.02 to 2.04 Å", "replaces_atom": 4}, "partition_energy_eV": {"inside SiO₂ less inside 4H-SiC": {"r2SCAN": null, "HSE06": null}}, "at_a_lower_density_in_r2SCAN": {"dopant_density_in_1e14_per_cm2": 0.58, "segregation_energy_eV": {"from the interior of 4H-SiC": -0.46, "from the interior of SiO₂": null}, "potential_step_eV": 0.14, "neighbours_at_the_interface": "1 O at 1.76 Å and 3 C at 2.02 to 2.03 Å"}, "sites": [{"relaxed_in": "r2SCAN", "place": "the interior of 4H-SiC", "sort": "in place of Si", "height_over_the_boundary_A": -13.4, "neighbours": "4 C at 1.97 to 1.98 Å", "replaces_atom": 71, "counts_as_the_interface": false, "energy_eV": {"r2SCAN": 0.51, "HSE06": 0.49}, "raises_the_upper_ends_levels_against_the_lowers_by_eV": {"r2SCAN": -0.27}}, {"relaxed_in": "r2SCAN", "place": "the interior of 4H-SiC", "sort": "in place of Si", "height_over_the_boundary_A": -10.9, "neighbours": "4 C at 1.97 to 1.98 Å", "replaces_atom": 57, "counts_as_the_interface": false, "energy_eV": {"r2SCAN": 0.51}, "raises_the_upper_ends_levels_against_the_lowers_by_eV": {"r2SCAN": -0.21}}, {"relaxed_in": "r2SCAN", "place": "the fifth atomic layer of 4H-SiC", "sort": "in place of Si", "height_over_the_boundary_A": -5.8, "neighbours": "4 C at 1.98 Å", "replaces_atom": 32, "counts_as_the_interface": false, "energy_eV": {"r2SCAN": 0.5}}, {"relaxed_in": "r2SCAN", "place": "the third atomic layer of 4H-SiC", "sort": "in place of Si", "height_over_the_boundary_A": -3.2, "neighbours": "4 C at 1.98 to 2.03 Å", "replaces_atom": 16, "counts_as_the_interface": true, "energy_eV": {"r2SCAN": 0.3}, "potential_step_eV": {"r2SCAN": 0.09}}, {"relaxed_in": "r2SCAN", "place": "the first atomic layer of 4H-SiC", "sort": "in place of Si", "height_over_the_boundary_A": -0.7, "neighbours": "1 O at 1.70 Å and 3 C at 2.01 to 2.02 Å", "replaces_atom": 3, "counts_as_the_interface": true, "energy_eV": {"r2SCAN": 0.28}, "potential_step_eV": {"r2SCAN": 0.41}}, {"relaxed_in": "r2SCAN", "place": "the first atomic layer of 4H-SiC", "sort": "in place of Si", "height_over_the_boundary_A": -0.6, "neighbours": "1 O at 1.70 Å and 3 C at 2.00 to 2.02 Å", "replaces_atom": 7, "counts_as_the_interface": true, "energy_eV": {"r2SCAN": 0.29}, "potential_step_eV": {"r2SCAN": 0.37}}, {"relaxed_in": "r2SCAN", "place": "the first atomic layer of 4H-SiC", "sort": "in place of Si", "height_over_the_boundary_A": -0.6, "neighbours": "1 O at 1.76 Å and 3 C at 2.02 to 2.04 Å", "replaces_atom": 4, "counts_as_the_interface": true, "energy_eV": {"r2SCAN": 0.0, "HSE06": 0.0}, "potential_step_eV": {"r2SCAN": 0.33, "HSE06": 0.33}}, {"relaxed_in": "r2SCAN", "place": "the interior of SiO₂", "sort": "in place of Si", "height_over_the_boundary_A": 6.9, "neighbours": "4 O at 1.72 to 1.75 Å", "replaces_atom": 148, "moment_muB": {"r2SCAN": 0.7}, "counts_as_the_interface": false, "energy_eV": {"r2SCAN": 1.5}, "raises_the_upper_ends_levels_against_the_lowers_by_eV": {"r2SCAN": 1.3}}, {"relaxed_in": "r2SCAN", "place": "the interior of SiO₂", "sort": "in place of Si", "height_over_the_boundary_A": 8.4, "neighbours": "4 O at 1.72 to 1.75 Å", "replaces_atom": 151, "moment_muB": {"r2SCAN": 0.8}, "counts_as_the_interface": false, "energy_eV": {"r2SCAN": 1.5}, "raises_the_upper_ends_levels_against_the_lowers_by_eV": {"r2SCAN": 1.26}}], "change_in_an_electrons_potential_energy": {"about": "In r²SCAN, with the dopant on that lowest site: the median over the other atoms in slices of 4 Å, against the deep atoms of 4H-SiC.", "height_over_the_boundary_A": [-24, -22, -18, -14, -10, -6, -2, 2, 6, 10, 13], "eV": [0.0, 0.0, 0.0, 0.0, 0.0, 0.01, 0.03, 0.3, 0.32, 0.33, 0.33]}, "why_null": ["For r²SCAN's segregation energy from SiO₂, HSE06's segregation energy from SiO₂, r²SCAN's partition energy, HSE06's partition energy and the lower density's energy from SiO₂: inside SiO₂ the dopant trades charge with 4H-SiC, so that its energy there is largely that of charging the slab, and depends on its depth."], "structures": {"about": "Cartesian positions in Å, both relaxed in r²SCAN. The doped one has the lowest site at the interface, and began from PET-MAD's relaxed structure. Atoms count from 1.", "cell": [[8.1421, 0.0, 0.0], [-4.0711, 7.0513, 0.0], [0.0, 0.0, 53.0045]], "boundary_z": 31.71, "held_atoms": [127, 128, 129, 130, 131, 132, 133, 134, 135, 136, 137, 138, 139, 140, 141, 142, 143, 144, 145, 146, 147, 152, 155, 157, 167, 168, 169, 184, 185, 192, 200, 204, 209], "clean": ["Si 6.969 1.342 30.853", "Si 3.491 5.376 30.814", "Si 4.032 2.375 30.948", "Si 0.632 6.305 31.010", "Si 1.122 3.301 30.806", "Si 1.724 0.345 30.861", "Si -1.759 4.384 30.957", "C 4.659 4.025 30.287", "C 5.204 0.984 30.384", "C 1.739 4.991 30.256", "C -1.143 6.050 30.363", "C 2.331 2.001 30.229", "C -0.636 3.034 30.238", "C 4.061 7.049 30.206", "Si 4.655 4.021 28.390", "Si 5.217 0.991 28.431", "Si 1.734 5.017 28.373", "Si -1.158 6.041 28.423", "Si 2.328 2.005 28.363", "Si -0.610 3.023 28.366", "Si 4.065 7.046 28.348", "C 6.955 1.336 27.750", "C 3.482 5.356 27.740", "C 4.077 2.340 27.756", "C 0.575 6.373 27.769", "C 1.148 3.343 27.737", "C 1.749 0.322 27.743", "C -1.753 4.376 27.749", "Si 6.964 1.335 25.865", "Si 3.483 5.359 25.859", "Si 4.073 2.342 25.868", "Si 0.574 6.375 25.874", "Si 1.154 3.347 25.859", "Si 1.744 0.324 25.861", "Si -1.752 4.368 25.864", "C 2.317 6.706 25.239", "C 5.812 2.685 25.236", "C 2.902 3.680 25.236", "C 3.487 0.665 25.237", "C -0.006 4.697 25.238", "C 0.572 1.667 25.240", "C -2.916 5.702 25.230", "Si 2.319 6.708 23.346", "Si 5.811 2.682 23.345", "Si 2.903 3.685 23.345", "Si 3.486 0.665 23.345", "Si -0.005 4.697 23.346", "Si 0.575 1.671 23.347", "Si -2.914 5.702 23.342", "C 6.973 1.336 22.711", "C 3.483 5.365 22.710", "C 4.067 2.344 22.709", "C 0.576 6.373 22.709", "C 1.157 3.351 22.713", "C 1.740 0.330 22.710", "C -1.749 4.360 22.709", "Si 6.974 1.337 20.826", "Si 3.484 5.367 20.825", "Si 4.067 2.345 20.825", "Si 0.577 6.374 20.825", "Si 1.158 3.352 20.826", "Si 1.740 0.331 20.825", "Si -1.749 4.360 20.825", "C 4.648 4.024 20.198", "C 5.230 1.002 20.197", "C 1.740 5.031 20.198", "C -1.168 6.039 20.197", "C 2.322 2.009 20.198", "C -0.586 3.016 20.198", "C 4.066 7.046 20.198", "Si 4.649 4.025 18.306", "Si 5.230 1.003 18.306", "Si 1.741 5.032 18.306", "Si -1.167 6.039 18.306", "Si 2.322 2.010 18.306", "Si -0.585 3.017 18.306", "Si 4.067 7.047 18.306", "C 6.975 1.339 17.671", "C 3.486 5.368 17.671", "C 4.067 2.346 17.671", "C 0.578 6.375 17.671", "C 1.159 3.353 17.671", "C 1.741 0.331 17.671", "C -1.748 4.361 17.671", "Si 6.976 1.340 15.786", "Si 3.487 5.369 15.786", "Si 4.068 2.347 15.786", "Si 0.579 6.376 15.786", "Si 1.160 3.354 15.786", "Si 1.742 0.332 15.786", "Si -1.748 4.362 15.786", "C 2.324 6.712 15.158", "C 5.813 2.683 15.159", "C 2.905 3.690 15.159", "C 3.487 0.668 15.159", "C -0.003 4.698 15.158", "C 0.579 1.676 15.158", "C -2.911 5.705 15.159", "Si 2.325 6.714 13.267", "Si 5.814 2.684 13.267", "Si 2.906 3.692 13.267", "Si 3.488 0.670 13.267", "Si -0.002 4.699 13.267", "Si 0.580 1.677 13.267", "Si -2.910 5.706 13.267", "C 6.977 1.341 12.632", "C 3.488 5.370 12.632", "C 4.069 2.348 12.632", "C 0.580 6.378 12.632", "C 1.162 3.356 12.632", "C 1.743 0.334 12.632", "C -1.746 4.363 12.632", "Si 6.978 1.342 10.748", "Si 3.489 5.371 10.748", "Si 4.070 2.349 10.748", "Si 0.581 6.379 10.748", "Si 1.162 3.357 10.748", "Si 1.744 0.335 10.748", "Si -1.746 4.364 10.748", "C 4.652 4.028 10.119", "C 5.233 1.006 10.119", "C 1.744 5.036 10.119", "C -1.164 6.043 10.119", "C 2.326 2.014 10.119", "C -0.582 3.021 10.119", "C 4.070 7.050 10.119", "Si 4.653 4.029 8.230", "Si 5.234 1.007 8.230", "Si 1.745 5.037 8.230", "Si -1.163 6.044 8.230", "Si 2.326 2.015 8.230", "Si -0.582 3.022 8.230", "Si 0.000 0.000 8.230", "C 6.979 1.343 7.600", "C 3.489 5.372 7.600", "C 4.071 2.350 7.600", "C 0.582 6.380 7.600", "C 1.163 3.358 7.600", "C 1.745 0.336 7.600", "C -1.745 4.365 7.600", "H 6.979 1.343 6.500", "H 3.489 5.372 6.500", "H 4.071 2.350 6.500", "H 0.582 6.380 6.500", "H 1.163 3.358 6.500", "H 1.745 0.336 6.500", "H -1.745 4.365 6.500", "Si 2.563 0.728 38.638", "Si -1.927 4.699 34.192", "Si -1.188 3.222 40.634", "Si 5.130 0.750 40.092", "Si 1.075 5.121 44.798", "Si -3.069 6.797 43.094", "Si 3.057 0.269 35.656", "Si 4.075 5.127 45.480", "Si 0.881 3.168 38.466", "Si 5.266 2.321 45.052", "Si 4.109 0.319 43.062", "Si -0.133 2.640 43.527", "Si 6.067 0.109 36.012", "Si -0.469 2.518 35.672", "Si 2.620 5.672 38.613", "Si 2.238 5.508 33.497", "Si -2.927 5.690 40.315", "Si 0.506 1.630 33.084", "Si 3.608 3.040 34.085", "H 4.682 5.982 46.504", "H -0.033 5.369 45.731", "H 5.570 1.345 46.106", "O -1.750 6.455 39.523", "O 4.087 1.193 38.930", "O -1.762 4.517 32.585", "O 0.964 3.048 32.415", "O -1.464 6.823 43.211", "O 4.400 0.659 41.521", "O -0.224 3.769 39.466", "O 3.928 2.509 32.571", "O 2.598 6.550 34.653", "O 0.910 6.026 32.643", "O -2.345 4.309 40.908", "O 1.534 0.516 32.488", "O 0.241 2.743 37.068", "O 2.285 0.479 37.065", "O -1.512 2.813 44.337", "O 4.529 5.576 43.989", "O 0.378 1.120 43.651", "O 2.001 4.269 38.153", "O 3.469 5.469 32.439", "O -3.492 6.573 41.548", "O -0.336 3.011 41.977", "O 0.444 6.744 36.070", "O 4.530 3.593 45.716", "O -1.804 6.224 34.747", "O 2.324 4.043 34.214", "O -0.728 3.915 34.934", "O 4.848 3.941 34.616", "O 3.303 1.703 34.938", "O 1.051 6.228 43.601", "O 7.148 1.357 32.490", "O 2.467 5.239 45.605", "O 0.491 1.647 34.682", "O 6.319 1.827 40.148", "O 2.778 6.615 37.312", "O 4.284 1.660 43.942", "O 1.674 6.361 39.721", "O 1.541 1.866 39.154", "O 4.055 5.384 39.257", "O 6.295 1.707 35.925", "O 0.965 3.634 44.163"], "doped": ["Si 6.934 1.372 30.846", "Si 3.458 5.394 30.832", "Si 4.013 2.391 30.926", "Al 0.586 6.333 31.139", "Si 1.110 3.322 30.802", "Si 1.684 0.346 30.832", "Si -1.782 4.408 30.934", "C 4.632 4.048 30.262", "C 5.195 1.072 30.330", "C 1.758 4.960 30.234", "C -1.240 6.059 30.296", "C 2.306 2.007 30.199", "C -0.648 3.061 30.213", "C 4.012 7.074 30.186", "Si 4.627 4.043 28.372", "Si 5.193 1.019 28.428", "Si 1.712 5.034 28.379", "Si -1.192 6.061 28.411", "Si 2.302 2.025 28.338", "Si -0.633 3.044 28.345", "Si 4.033 7.066 28.330", "C 6.930 1.357 27.720", "C 3.456 5.378 27.712", "C 4.049 2.362 27.725", "C 0.550 6.394 27.753", "C 1.122 3.365 27.708", "C 1.718 0.343 27.711", "C -1.780 4.393 27.718", "Si 6.940 1.355 25.839", "Si 3.457 5.379 25.834", "Si 4.048 2.361 25.841", "Si 0.551 6.394 25.857", "Si 1.129 3.368 25.833", "Si 1.717 0.344 25.834", "Si -1.777 4.386 25.837", "C 2.293 6.725 25.212", "C 5.787 2.703 25.206", "C 2.878 3.700 25.207", "C 3.463 0.683 25.211", "C -0.030 4.718 25.212", "C 0.548 1.687 25.209", "C -2.940 5.721 25.202", "Si 2.297 6.725 23.320", "Si 5.789 2.698 23.317", "Si 2.881 3.702 23.317", "Si 3.465 0.681 23.319", "Si -0.027 4.714 23.320", "Si 0.553 1.688 23.318", "Si -2.936 5.719 23.315", "C 6.951 1.352 22.684", "C 3.462 5.382 22.683", "C 4.046 2.360 22.682", "C 0.555 6.390 22.682", "C 1.136 3.368 22.685", "C 1.719 0.347 22.683", "C -1.770 4.376 22.682", "Si 6.956 1.351 20.799", "Si 3.466 5.381 20.798", "Si 4.048 2.359 20.798", "Si 0.559 6.389 20.798", "Si 1.140 3.367 20.799", "Si 1.722 0.345 20.798", "Si -1.767 4.374 20.798", "C 4.630 4.038 20.171", "C 5.212 1.016 20.170", "C 1.722 5.045 20.171", "C -1.185 6.053 20.170", "C 2.304 2.024 20.171", "C -0.604 3.030 20.171", "C 4.049 7.060 20.171", "Si 4.634 4.037 18.280", "Si 5.216 1.015 18.280", "Si 1.726 5.044 18.280", "Si -1.182 6.051 18.280", "Si 2.308 2.022 18.280", "Si -0.600 3.029 18.280", "Si 4.052 7.059 18.280", "C 6.961 1.350 17.645", "C 3.471 5.379 17.646", "C 4.053 2.358 17.645", "C 0.564 6.387 17.645", "C 1.145 3.365 17.645", "C 1.727 0.343 17.645", "C -1.763 4.372 17.645", "Si 6.965 1.349 15.761", "Si 3.475 5.378 15.761", "Si 4.057 2.356 15.761", "Si 0.567 6.385 15.760", "Si 1.149 3.363 15.760", "Si 1.730 0.341 15.761", "Si -1.759 4.371 15.761", "C 2.313 6.721 15.133", "C 5.802 2.692 15.133", "C 2.894 3.699 15.133", "C 3.476 0.677 15.133", "C -0.014 4.706 15.133", "C 0.568 1.684 15.133", "C -2.922 5.714 15.133", "Si 2.316 6.719 13.242", "Si 5.806 2.690 13.242", "Si 2.898 3.698 13.242", "Si 3.480 0.676 13.242", "Si -0.010 4.705 13.242", "Si 0.572 1.683 13.242", "Si -2.918 5.712 13.242", "C 6.970 1.347 12.607", "C 3.480 5.376 12.607", "C 4.062 2.354 12.608", "C 0.572 6.383 12.608", "C 1.154 3.361 12.607", "C 1.736 0.339 12.607", "C -1.754 4.369 12.608", "Si 6.974 1.345 10.723", "Si 3.484 5.375 10.723", "Si 4.066 2.353 10.723", "Si 0.576 6.382 10.723", "Si 1.158 3.360 10.723", "Si 1.739 0.338 10.723", "Si -1.750 4.367 10.723", "C 4.648 4.031 10.094", "C 5.229 1.009 10.094", "C 1.740 5.039 10.094", "C -1.168 6.046 10.094", "C 2.322 2.017 10.094", "C -0.586 3.024 10.094", "C 4.066 7.053 10.094", "Si 4.653 4.029 8.206", "Si 5.234 1.007 8.206", "Si 1.745 5.037 8.206", "Si -1.163 6.044 8.206", "Si 2.326 2.015 8.206", "Si -0.582 3.022 8.206", "Si 0.000 0.000 8.206", "C 6.979 1.343 7.576", "C 3.489 5.372 7.576", "C 4.071 2.350 7.576", "C 0.582 6.380 7.576", "C 1.163 3.358 7.576", "C 1.745 0.336 7.576", "C -1.745 4.365 7.576", "H 6.979 1.343 6.476", "H 3.489 5.372 6.476", "H 4.071 2.350 6.476", "H 0.582 6.380 6.476", "H 1.163 3.358 6.476", "H 1.745 0.336 6.476", "H -1.745 4.365 6.476", "Si 2.593 0.702 38.618", "Si -1.885 4.678 34.172", "Si -1.169 3.204 40.639", "Si 5.140 0.728 40.112", "Si 1.075 5.121 44.798", "Si -3.060 6.796 43.102", "Si 3.123 0.223 35.639", "Si 4.075 5.127 45.480", "Si 0.903 3.155 38.453", "Si 5.266 2.321 45.052", "Si 4.109 0.316 43.070", "Si -0.129 2.634 43.532", "Si 6.132 0.077 36.040", "Si -0.436 2.496 35.656", "Si 2.629 5.662 38.659", "Si 2.280 5.475 33.574", "Si -2.906 5.676 40.324", "Si 0.507 1.628 33.072", "Si 3.653 3.000 34.082", "H 4.682 5.982 46.504", "H -0.033 5.369 45.731", "H 5.570 1.345 46.106", "O -1.748 6.434 39.500", "O 4.121 1.148 38.922", "O -1.747 4.521 32.556", "O 0.968 3.044 32.402", "O -1.459 6.813 43.238", "O 4.378 0.658 41.525", "O -0.210 3.731 39.458", "O 3.931 2.498 32.545", "O 2.751 6.466 34.748", "O 0.936 5.981 32.828", "O -2.306 4.308 40.926", "O 1.521 0.509 32.457", "O 0.272 2.731 37.051", "O 2.342 0.447 37.042", "O -1.512 2.813 44.337", "O 4.529 5.576 43.989", "O 0.383 1.115 43.665", "O 1.998 4.282 38.148", "O 3.477 5.459 32.451", "O -3.462 6.578 41.549", "O -0.312 2.989 41.977", "O 0.510 6.693 36.048", "O 4.531 3.593 45.716", "O -1.763 6.198 34.731", "O 2.369 3.983 34.238", "O -0.689 3.885 34.900", "O 4.899 3.902 34.589", "O 3.375 1.650 34.914", "O 1.058 6.228 43.601", "O 7.140 1.374 32.479", "O 2.467 5.239 45.605", "O 0.526 1.627 34.666", "O 6.320 1.813 40.167", "O 2.794 6.654 37.397", "O 4.284 1.660 43.942", "O 1.692 6.330 39.789", "O 1.584 1.856 39.124", "O 4.059 5.335 39.295", "O 6.333 1.677 35.906", "O 0.965 3.634 44.163"]}, "notes_on_the_results": {"warnings": ["The doped cell has a partly filled band. So its step includes the band bending in 4H-SiC by any carriers that balance the dopant's charge, and isn't a change in the band offset.", "The cell's built-in field acts on any carriers that the dopant frees, so its values depend on the layers' thickness."]}, "run_times": ["r²SCAN relaxation in our DFT code, 32 runs (209 atoms): 86 to 1,100 s each on 16 vCPUs (AMD EPYC).", "search of the dopant's sites with the learned potential PET-MAD (209 atoms): 392 s on 16 vCPUs (Intel Xeon).", "r²SCAN single point in our DFT code, 18 runs (209 atoms): 41 to 401 s each on 16 vCPUs (AMD EPYC).", "r²SCAN single point in our DFT code, 5 runs (209 to 627 atoms): 201 to 759 s each on 32 vCPUs (AMD EPYC).", "HSE06 single point in our DFT code, 3 runs (209 atoms): 144 to 190 s each on 32 vCPUs (AMD EPYC).", "HSE06 single point in our DFT code, 3 runs (209 atoms): 110 to 192 s each on 16 vCPUs (AMD EPYC, Intel Xeon).", "r²SCAN relaxation in our DFT code, 3 runs (627 atoms): 175 to 548 s each on 32 vCPUs (AMD EPYC).", "r²SCAN band edges of a bulk crystal in our DFT code, 2 runs (8 atoms): 5 to 8 s each on 16 vCPUs (AMD EPYC).", "HSE06 band edges of a bulk crystal in our DFT code (8 atoms): 15 s on 16 vCPUs (AMD EPYC)."]}